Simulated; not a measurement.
{"material": "amorphous Al₀.₈Er₀.₂O₁.₅ on SiGe₃", "family": "amorphous insulators on silicon, germanium and other cubic channels", "design": {"channel": "SiGe3", "host": "Al", "guest": "Er", "share": 0.2, "nitrogen": 0}, "what": "one periodic stack of amorphous Al₀.₈Er₀.₂O₁.₅ and SiGe₃(001), with two interfaces", "formula": "Al45Er11Ge64O100Si24", "method": "A stack is periodic, with two abrupt interfaces on SiGe₃(001), and has no native oxide, interlayer, hydrogen or fixed charge. The insulator has just enough extra anions to take the electrons of the faces' cut bonds. The channel is an unstrained, ordered cell of eight atoms, and not a random alloy. The insulator was melted and quenched between the faces by the learned potential PET-MAD, with every mass set to 25 u, under restraints that keep the channel whole, its back bonds free of anions, the anions apart and the film unpolarised. Then r²SCAN relaxed it for up to about eight steps at one k-point, with the channel's inner planes held, and lined up the two sides by the potentials at their atoms. The insulator's edges are medians over 6 cells of the glass alone, which PET-MAD quenched and r²SCAN relaxed. They are from PBE0 with 1/ε∞ of exact exchange, in one snapshot of PET-MAD's zero-point and 300 K vibrations. The channel's edges are HSE06's at r²SCAN's lattice, with the valence edge raised as spin–orbit coupling raises r²SCAN's. The code is our DFT code, but for the channel's lattice and spin–orbit shift and the glass's ε∞, which are VASP's.", "check_against_measurements": {"summary": "This method failed its check, against internal photoemission from one group on 12 channels and photoemission from seven groups on silicon. Between channels, a change in the insulator's conduction edge over the channel's valence edge was 0.68 eV off (root mean square), where 0.5 was allowed and predicting no change gives 0.70. A change of insulator was 0.69 eV off for electrons, against 0.64, and 0.87 for holes, against 0.92. Without silica, both were about twice as far off as predicting no change. Against internal photoemission, the conduction edges of insulators other than silica lay 0.5 eV too low on silicon, on average, and 0.5 eV too high on germanium. Barriers for holes were 0.7 eV too high on average, and Al₂O₃'s and HfO₂'s on silicon 0.9 to 2.3 eV too high. Nine of the alloy channels weren't compared, SiGe among them. The channel's gap, which the barrier for electrons subtracts, is unchecked, as are the density, the permittivity and the bonds.", "properties": {}}, "known_limit": "Where our DFT code holds a lanthanide's 4f shell in the core, it uses pslibrary's PAW files with an added f projector. That projector was set by agreement with VASP, so a repeat in VASP isn't wholly independent.", "caveats": ["The potential feels no long-range field, and it sets where the ions near the interface end up, and so the interface's dipole. Melting eight pairs again in r²SCAN moved their mean barriers by up to 0.7 eV, and the standard errors leave that out.", "A stack has a gap if r²SCAN gives it over 0.3 eV at its one k-point. The others are averaged in, and the mean is unsound if they are the majority.", "The learned potential treated Er as Y. DFT has Er with its 4f shell in the core, so the edges leave out any 4f levels.", "By our own rule, a cell is partly crystallised if its cations' strongest Bragg peak is over half a perfect crystal's. Glassy ones have 0.15 to 0.4 of it, and some lie between.", "The hybrid's gaps of these glasses can miss those of real films by about 2 eV either way. Silica's is 9.9 eV against a measured 8.9 (Afanas'ev and Stesmans, 2000)."], "this_stack": {"electron_barrier_ev": 2.542, "hole_barrier_ev": 3.47, "r2scan_gap_at_one_k_point_ev": 0.3}, "mean_of_all_stacks": {"electron_barrier_ev": 2.297, "hole_barrier_ev": 3.719, "percent_with_a_gap": 90.0}, "partly_crystallised": false, "strongest_bragg_peak_of_the_cations": 0.164, "mean_atom_of_the_channel_faces": {"bonds_to_insulator_anions": 2.0, "bonds_to_insulator_cations": 0.0, "bonds_along_the_face": 0.0, "share_with_under_four_bonds": 0.125}, "largest_force_left_ev_angstrom": 0.379, "quench_ps": 13.8, "structure_from_learned_potential": {"lattice_angstrom": [[11.229, 0.0, 0.0], [0.0, 11.229, 0.0], [0.0, 0.0, 31.407]], "sites_fractional": [["Ge", 0.0221, 0.0236, 0.4323], ["Ge", 0.2245, 0.2328, 0.44], ["Ge", 0.9882, 0.4688, 0.4512], ["Ge", 0.2659, 0.7823, 0.4367], ["Ge", 0.476, 0.9854, 0.4541], ["Ge", 0.7814, 0.2569, 0.4467], ["Ge", 0.5383, 0.5301, 0.4652], ["Ge", 0.7578, 0.7581, 0.4664], ["Ge", 0.3801, 0.124, 0.4024], ["Ge", 0.3875, 0.6196, 0.4073], ["Ge", 0.8762, 0.1342, 0.3935], ["Ge", 0.8731, 0.628, 0.4098], ["Si", 0.1225, 0.3784, 0.3982], ["Si", 0.1356, 0.8867, 0.3905], ["Si", 0.6354, 0.3859, 0.4088], ["Si", 0.6337, 0.8798, 0.4094], ["Si", 0.2605, 0.0111, 0.3536], ["Si", 0.2542, 0.5049, 0.3596], ["Si", 0.7453, 0.998, 0.359], ["Si", 0.7535, 0.5029, 0.3611], ["Ge", 0.0057, 0.2576, 0.3533], ["Ge", 0.9995, 0.748, 0.359], ["Ge", 0.5093, 0.2587, 0.3618], ["Ge", 0.5076, 0.7547, 0.3614], ["Ge", 0.1264, 0.1236, 0.3128], ["Ge", 0.3736, 0.3764, 0.3128], ["Ge", 0.1264, 0.6236, 0.3128], ["Ge", 0.3736, 0.8764, 0.3128], ["Ge", 0.6264, 0.1236, 0.3128], ["Ge", 0.8736, 0.3764, 0.3128], ["Ge", 0.6264, 0.6236, 0.3128], ["Ge", 0.8736, 0.8764, 0.3128], ["Ge", 0.0014, 0.9986, 0.2672], ["Ge", 0.2486, 0.2514, 0.2672], ["Ge", 0.0014, 0.4986, 0.2672], ["Ge", 0.2486, 0.7514, 0.2672], ["Ge", 0.5014, 0.9986, 0.2672], ["Ge", 0.7486, 0.2514, 0.2672], ["Ge", 0.5014, 0.4986, 0.2672], ["Ge", 0.7486, 0.7514, 0.2672], ["Ge", 0.3736, 0.1236, 0.2225], ["Ge", 0.3736, 0.6236, 0.2225], ["Ge", 0.8736, 0.1236, 0.2225], ["Ge", 0.8736, 0.6236, 0.2225], ["Si", 0.1264, 0.3764, 0.2225], ["Si", 0.1264, 0.8764, 0.2225], ["Si", 0.6264, 0.3764, 0.2225], ["Si", 0.6264, 0.8764, 0.2225], ["Si", 0.2486, 0.9986, 0.1788], ["Si", 0.2486, 0.4986, 0.1788], ["Si", 0.7486, 0.9986, 0.1788], ["Si", 0.7486, 0.4986, 0.1788], ["Ge", 0.0014, 0.2514, 0.1788], ["Ge", 0.0014, 0.7514, 0.1788], ["Ge", 0.5014, 0.2514, 0.1788], ["Ge", 0.5014, 0.7514, 0.1788], ["Ge", 0.1264, 0.1236, 0.1341], ["Ge", 0.3736, 0.3764, 0.1341], ["Ge", 0.1264, 0.6236, 0.1341], ["Ge", 0.3736, 0.8764, 0.1341], ["Ge", 0.6264, 0.1236, 0.1341], ["Ge", 0.8736, 0.3764, 0.1341], ["Ge", 0.6264, 0.6236, 0.1341], ["Ge", 0.8736, 0.8764, 0.1341], ["Ge", 0.9948, 0.9996, 0.0884], ["Ge", 0.2551, 0.2505, 0.0882], ["Ge", 0.0002, 0.4988, 0.0874], ["Ge", 0.2582, 0.748, 0.0882], ["Ge", 0.5046, 0.9941, 0.0881], ["Ge", 0.7509, 0.2522, 0.0856], ["Ge", 0.5047, 0.4951, 0.0852], ["Ge", 0.7597, 0.745, 0.0878], ["Ge", 0.3841, 0.1247, 0.0442], ["Ge", 0.3879, 0.6294, 0.0389], ["Ge", 0.8687, 0.1185, 0.0391], ["Ge", 0.8709, 0.612, 0.0386], ["Si", 0.1354, 0.3812, 0.0449], ["Si", 0.1271, 0.8752, 0.0495], ["Si", 0.6251, 0.3668, 0.0389], ["Si", 0.6416, 0.8778, 0.0455], ["Si", 0.2319, 0.0144, 0.0093], ["Si", 0.2353, 0.5241, 0.0004], ["Si", 0.7294, 0.0039, 0.993], ["Si", 0.703, 0.4789, 0.9802], ["Ge", 0.0327, 0.2266, 0.0032], ["Ge", 0.0303, 0.7336, 0.0025], ["Ge", 0.512, 0.2246, 0.9895], ["Ge", 0.5536, 0.7409, 0.9947], ["Al", 0.9067, 0.6948, 0.5596], ["O", 0.6411, 0.67, 0.7862], ["Al", 0.5736, 0.3482, 0.5732], ["Al", 0.6278, 0.823, 0.8095], ["O", 0.6237, 0.4512, 0.9373], ["Al", 0.8965, 0.3614, 0.9256], ["O", 0.7089, 0.8806, 0.5071], ["O", 0.3727, 0.2426, 0.8249], ["O", 0.167, 0.4697, 0.5731], ["Al", 0.1351, 0.4008, 0.687], ["O", 0.6694, 0.6247, 0.9816], ["Al", 0.5862, 0.5564, 0.7458], ["Al", 0.8013, 0.6606, 0.7916], ["O", 0.3682, 0.8959, 0.889], ["Al", 0.7326, 0.4334, 0.8098], ["O", 0.0445, 0.2113, 0.7792], ["O", 0.0673, 0.8345, 0.7134], ["O", 0.7165, 0.3067, 0.6857], ["O", 0.9942, 0.4616, 0.8962], ["O", 0.0706, 0.4921, 0.4972], ["O", 0.456, 0.2985, 0.5407], ["O", 0.5971, 0.3671, 0.7759], ["O", 0.6804, 0.563, 0.6348], ["Al", 0.024, 0.0701, 0.563], ["O", 0.0666, 0.2168, 0.5482], ["Al", 0.6617, 0.4086, 0.6477], ["O", 0.9731, 0.7862, 0.6014], ["O", 0.1342, 0.76, 0.466], ["Al", 0.8311, 0.939, 0.8369], ["O", 0.6559, 0.1495, 0.7374], ["Al", 0.7295, 0.6699, 0.6708], ["O", 0.0827, 0.9297, 0.5438], ["Er", 0.671, 0.1529, 0.8099], ["O", 0.3222, 0.1, 0.6616], ["O", 0.8661, 0.072, 0.8114], ["Al", 0.0981, 0.177, 0.9069], ["Er", 0.9247, 0.351, 0.5587], ["O", 0.921, 0.1149, 0.6972], ["Al", 0.3517, 0.4901, 0.9101], ["O", 0.8834, 0.5396, 0.5672], ["Al", 0.3691, 0.2345, 0.8803], ["O", 0.5492, 0.4519, 0.6997], ["O", 0.7639, 0.5113, 0.7579], ["Er", 0.0146, 0.7122, 0.662], ["O", 0.7284, 0.3839, 0.5906], ["Er", 0.4274, 0.0385, 0.7192], ["Al", 0.448, 0.6067, 0.5593], ["O", 0.0008, 0.2494, 0.9466], ["Al", 0.3293, 0.6502, 0.7386], ["Al", 0.7672, 0.1576, 0.6953], ["Al", 0.1791, 0.5996, 0.8274], ["O", 0.1111, 0.4417, 0.8131], ["Al", 0.9278, 0.5945, 0.8746], ["O", 0.6193, 0.0844, 0.9729], ["O", 0.1902, 0.652, 0.769], ["O", 0.1141, 0.247, 0.6732], ["Er", 0.6309, 0.6346, 0.9017], ["O", 0.7938, 0.812, 0.8081], ["O", 0.0917, 0.0686, 0.6159], ["O", 0.3793, 0.7968, 0.7232], ["O", 0.5769, 0.5115, 0.554], ["O", 0.8304, 0.6887, 0.906], ["O", 0.5328, 0.8999, 0.6743], ["O", 0.9414, 0.9527, 0.4759], ["Al", 0.2577, 0.0499, 0.6144], ["Al", 0.0686, 0.7579, 0.762], ["Al", 0.5364, 0.8083, 0.7221], ["O", 0.5628, 0.8034, 0.9429], ["Al", 0.3999, 0.7514, 0.8718], ["Er", 0.4415, 0.4134, 0.8171], ["O", 0.5859, 0.19, 0.8725], ["O", 0.7666, 0.8153, 0.6623], ["O", 0.3353, 0.121, 0.5723], ["O", 0.3439, 0.5967, 0.6861], ["Al", 0.1304, 0.8135, 0.584], ["O", 0.0902, 0.5262, 0.6587], ["O", 0.1888, 0.6956, 0.6206], ["O", 0.4435, 0.3703, 0.8933], ["O", 0.2726, 0.3079, 0.4839], ["Al", 0.6415, 0.8211, 0.5578], ["O", 0.2941, 0.4622, 0.96], ["Al", 0.9033, 0.5295, 0.7314], ["O", 0.0491, 0.6686, 0.8513], ["O", 0.4339, 0.565, 0.7682], ["O", 0.9253, 0.9051, 0.8788], ["O", 0.1433, 0.1161, 0.9877], ["O", 0.291, 0.9396, 0.9712], ["Er", 0.3731, 0.7592, 0.6388], ["Al", 0.216, 0.5341, 0.6225], ["Al", 0.0001, 0.1628, 0.6496], ["O", 0.7766, 0.3036, 0.9003], ["O", 0.3847, 0.5693, 0.6107], ["O", 0.2263, 0.3505, 0.7325], ["O", 0.2575, 0.8955, 0.6072], ["O", 0.0883, 0.7051, 0.5423], ["O", 0.502, 0.0478, 0.5039], ["Al", 0.9358, 0.2112, 0.819], ["O", 0.8836, 0.3565, 0.4764], ["O", 0.6471, 0.6481, 0.4785], ["Al", 0.8075, 0.009, 0.5042], ["Al", 0.1045, 0.3511, 0.7676], ["O", 0.6734, 0.9702, 0.8448], ["Er", 0.255, 0.2974, 0.5499], ["O", 0.6213, 0.1801, 0.5733], ["Al", 0.4799, 0.1425, 0.5471], ["O", 0.745, 0.7077, 0.5687], ["Al", 0.1202, 0.3859, 0.8674], ["O", 0.1522, 0.0318, 0.8987], ["O", 0.4306, 0.6218, 0.9024], ["O", 0.5026, 0.7531, 0.5728], ["Al", 0.2934, 0.9976, 0.9203], ["Al", 0.6239, 0.3378, 0.8942], ["O", 0.1389, 0.6242, 0.9866], ["Al", 0.1727, 0.5745, 0.5291], ["O", 0.2424, 0.0907, 0.7359], ["O", 0.0096, 0.8058, 0.9532], ["O", 0.6216, 0.4512, 0.8512], ["O", 0.809, 0.2976, 0.8096], ["O", 0.5656, 0.9024, 0.7653], ["O", 0.2694, 0.7268, 0.843], ["O", 0.2776, 0.3966, 0.6519], ["O", 0.7827, 0.9312, 0.9525], ["O", 0.0719, 0.8859, 0.796], ["O", 0.7185, 0.073, 0.6517], ["Al", 0.721, 0.5503, 0.5791], ["Al", 0.58, 0.2989, 0.723], ["O", 0.2468, 0.4966, 0.8672], ["O", 0.8639, 0.6012, 0.6849], ["Al", 0.6698, 0.925, 0.6463], ["O", 0.437, 0.2314, 0.7154], ["O", 0.3262, 0.5983, 0.5247], ["O", 0.5494, 0.7716, 0.8548], ["O", 0.608, 0.6767, 0.707], ["O", 0.3952, 0.1121, 0.9139], ["O", 0.2161, 0.2779, 0.8966], ["O", 0.1196, 0.1229, 0.4589], ["O", 0.5195, 0.3724, 0.6266], ["O", 0.8954, 0.7427, 0.5036], ["O", 0.9421, 0.6595, 0.763], ["Al", 0.879, 0.8307, 0.9255], ["Al", 0.4203, 0.4691, 0.6586], ["Al", 0.7493, 0.1046, 0.5951], ["O", 0.0183, 0.2454, 0.8645], ["Er", 0.0642, 0.0331, 0.7446], ["Er", 0.1178, 0.8553, 0.8611], ["O", 0.825, 0.5559, 0.8341], ["O", 0.6638, 0.946, 0.5907], ["O", 0.3631, 0.8777, 0.466], ["O", 0.8875, 0.207, 0.6126], ["Al", 0.0365, 0.825, 0.5024], ["O", 0.0113, 0.4213, 0.7291], ["Al", 0.273, 0.2197, 0.6993], ["O", 0.7502, 0.1406, 0.4824], ["O", 0.841, 0.444, 0.9702], ["O", 0.8619, 0.0519, 0.5548], ["Er", 0.5608, 0.9984, 0.9043]]}, "structure_after_r2scan": {"lattice_angstrom": [[11.229, 0.0, 0.0], [0.0, 11.229, 0.0], [0.0, 0.0, 31.407]], "sites_fractional": [["Ge", 0.0181, 0.0137, 0.4342], ["Ge", 0.2164, 0.2266, 0.4442], ["Ge", 0.9889, 0.4604, 0.4563], ["Ge", 0.2612, 0.7719, 0.4384], ["Ge", 0.4666, 0.9809, 0.456], ["Ge", 0.7765, 0.2504, 0.4466], ["Ge", 0.5312, 0.5209, 0.4679], ["Ge", 0.7561, 0.7469, 0.47], ["Ge", 0.375, 0.1241, 0.4027], ["Ge", 0.3884, 0.6128, 0.408], ["Ge", 0.8761, 0.1281, 0.3946], ["Ge", 0.8756, 0.6216, 0.4094], ["Si", 0.1218, 0.3756, 0.3995], ["Si", 0.1348, 0.8802, 0.3925], ["Si", 0.6292, 0.3847, 0.4099], ["Si", 0.6275, 0.8776, 0.4081], ["Si", 0.2557, 0.0069, 0.3548], ["Si", 0.2533, 0.5044, 0.3602], ["Si", 0.7433, 0.9958, 0.3587], ["Si", 0.7501, 0.4979, 0.3618], ["Ge", 0.0039, 0.2552, 0.3545], ["Ge", 0.9985, 0.7468, 0.3588], ["Ge", 0.5089, 0.2572, 0.3617], ["Ge", 0.5022, 0.7509, 0.3615], ["Ge", 0.1264, 0.1236, 0.3128], ["Ge", 0.3736, 0.3764, 0.3128], ["Ge", 0.1264, 0.6236, 0.3128], ["Ge", 0.3736, 0.8764, 0.3128], ["Ge", 0.6264, 0.1236, 0.3128], ["Ge", 0.8736, 0.3764, 0.3128], ["Ge", 0.6264, 0.6236, 0.3128], ["Ge", 0.8736, 0.8764, 0.3128], ["Ge", 0.0014, 0.9986, 0.2672], ["Ge", 0.2486, 0.2514, 0.2672], ["Ge", 0.0014, 0.4986, 0.2672], ["Ge", 0.2486, 0.7514, 0.2672], ["Ge", 0.5014, 0.9986, 0.2672], ["Ge", 0.7486, 0.2514, 0.2672], ["Ge", 0.5014, 0.4986, 0.2672], ["Ge", 0.7486, 0.7514, 0.2672], ["Ge", 0.3736, 0.1236, 0.2225], ["Ge", 0.3736, 0.6236, 0.2225], ["Ge", 0.8736, 0.1236, 0.2225], ["Ge", 0.8736, 0.6236, 0.2225], ["Si", 0.1264, 0.3764, 0.2225], ["Si", 0.1264, 0.8764, 0.2225], ["Si", 0.6264, 0.3764, 0.2225], ["Si", 0.6264, 0.8764, 0.2225], ["Si", 0.2486, 0.9986, 0.1788], ["Si", 0.2486, 0.4986, 0.1788], ["Si", 0.7486, 0.9986, 0.1788], ["Si", 0.7486, 0.4986, 0.1788], ["Ge", 0.0014, 0.2514, 0.1788], ["Ge", 0.0014, 0.7514, 0.1788], ["Ge", 0.5014, 0.2514, 0.1788], ["Ge", 0.5014, 0.7514, 0.1788], ["Ge", 0.1264, 0.1236, 0.1341], ["Ge", 0.3736, 0.3764, 0.1341], ["Ge", 0.1264, 0.6236, 0.1341], ["Ge", 0.3736, 0.8764, 0.1341], ["Ge", 0.6264, 0.1236, 0.1341], ["Ge", 0.8736, 0.3764, 0.1341], ["Ge", 0.6264, 0.6236, 0.1341], ["Ge", 0.8736, 0.8764, 0.1341], ["Ge", 0.9942, 0.9981, 0.0883], ["Ge", 0.2495, 0.2537, 0.0878], ["Ge", 0.9886, 0.5014, 0.0851], ["Ge", 0.2579, 0.7474, 0.0878], ["Ge", 0.4933, 0.0033, 0.0889], ["Ge", 0.7508, 0.249, 0.087], ["Ge", 0.5049, 0.4903, 0.0863], ["Ge", 0.7462, 0.7585, 0.0901], ["Ge", 0.3747, 0.1278, 0.0416], ["Ge", 0.384, 0.619, 0.0405], ["Ge", 0.8629, 0.1141, 0.0398], ["Ge", 0.8588, 0.6455, 0.0372], ["Si", 0.1235, 0.3793, 0.0435], ["Si", 0.1252, 0.8741, 0.0482], ["Si", 0.6191, 0.3556, 0.0404], ["Si", 0.6243, 0.8829, 0.0474], ["Si", 0.2253, 0.0139, 0.0068], ["Si", 0.2277, 0.5217, 0.002], ["Si", 0.723, 0.9961, 0.9961], ["Si", 0.7033, 0.4705, 0.9849], ["Ge", 0.0216, 0.2221, 0.0034], ["Ge", 0.0321, 0.7412, 0.9966], ["Ge", 0.512, 0.2244, 0.9882], ["Ge", 0.5559, 0.7264, 0.0014], ["Al", 0.9045, 0.6815, 0.5621], ["O", 0.6135, 0.708, 0.7684], ["Al", 0.5606, 0.3384, 0.5733], ["Al", 0.5953, 0.8426, 0.8081], ["O", 0.6174, 0.476, 0.9422], ["Al", 0.8761, 0.351, 0.9269], ["O", 0.7026, 0.8705, 0.5081], ["O", 0.3261, 0.2627, 0.8267], ["O", 0.1705, 0.4626, 0.5811], ["Al", 0.0758, 0.3856, 0.6912], ["O", 0.7116, 0.611, 0.005], ["Al", 0.5596, 0.565, 0.7401], ["Al", 0.7655, 0.6704, 0.79], ["O", 0.3844, 0.9034, 0.8899], ["Al", 0.7062, 0.43, 0.8116], ["O", 0.0227, 0.1976, 0.7802], ["O", 0.0443, 0.8186, 0.7166], ["O", 0.7137, 0.3055, 0.6869], ["O", 0.9628, 0.4537, 0.8942], ["O", 0.0691, 0.4769, 0.5034], ["O", 0.4333, 0.2912, 0.5464], ["O", 0.5796, 0.3407, 0.7817], ["O", 0.6872, 0.5434, 0.6337], ["Al", 0.0117, 0.0556, 0.5636], ["O", 0.0524, 0.2047, 0.5507], ["Al", 0.6762, 0.3878, 0.6419], ["O", 0.9637, 0.7719, 0.6059], ["O", 0.1345, 0.7486, 0.4703], ["Al", 0.7988, 0.9407, 0.8395], ["O", 0.6535, 0.1508, 0.7385], ["Al", 0.7098, 0.6631, 0.6681], ["O", 0.0754, 0.916, 0.5471], ["Er", 0.6539, 0.1586, 0.808], ["O", 0.2899, 0.1085, 0.6642], ["O", 0.8355, 0.073, 0.8147], ["Al", 0.0785, 0.1681, 0.9078], ["Er", 0.9087, 0.334, 0.5567], ["O", 0.909, 0.1055, 0.6966], ["Al", 0.3318, 0.4973, 0.9108], ["O", 0.8774, 0.525, 0.5666], ["Al", 0.3335, 0.2468, 0.8814], ["O", 0.5283, 0.4412, 0.7053], ["O", 0.7219, 0.5169, 0.7604], ["Er", 0.0044, 0.6979, 0.6655], ["O", 0.7226, 0.369, 0.5855], ["Er", 0.3889, 0.0291, 0.7207], ["Al", 0.4422, 0.602, 0.5634], ["O", 0.9795, 0.2383, 0.947], ["Al", 0.3059, 0.6397, 0.7399], ["Al", 0.7567, 0.1522, 0.6953], ["Al", 0.159, 0.6012, 0.8313], ["O", 0.0924, 0.4324, 0.8141], ["Al", 0.8996, 0.5889, 0.8737], ["O", 0.6208, 0.0738, 0.9703], ["O", 0.1706, 0.6474, 0.7734], ["O", 0.0759, 0.2618, 0.6603], ["Er", 0.6145, 0.6317, 0.8963], ["O", 0.7593, 0.8164, 0.8101], ["O", 0.0713, 0.0529, 0.6172], ["O", 0.3655, 0.7791, 0.723], ["O", 0.5675, 0.5027, 0.5562], ["O", 0.8113, 0.6786, 0.9086], ["O", 0.5073, 0.8986, 0.676], ["O", 0.9374, 0.9425, 0.4779], ["Al", 0.2372, 0.041, 0.6178], ["Al", 0.0419, 0.7481, 0.7662], ["Al", 0.525, 0.8034, 0.7247], ["O", 0.575, 0.7556, 0.9476], ["Al", 0.3842, 0.756, 0.871], ["Er", 0.4284, 0.4109, 0.8178], ["O", 0.5628, 0.203, 0.8691], ["O", 0.7387, 0.8117, 0.6648], ["O", 0.3156, 0.1107, 0.5756], ["O", 0.3135, 0.5782, 0.6878], ["Al", 0.1221, 0.8017, 0.5892], ["O", 0.08, 0.5175, 0.665], ["O", 0.1804, 0.6851, 0.6266], ["O", 0.4232, 0.3744, 0.8952], ["O", 0.2575, 0.2973, 0.4896], ["Al", 0.6369, 0.8119, 0.5599], ["O", 0.2877, 0.4623, 0.9614], ["Al", 0.87, 0.525, 0.7353], ["O", 0.0213, 0.6623, 0.8508], ["O", 0.418, 0.56, 0.7698], ["O", 0.8912, 0.9025, 0.8811], ["O", 0.1326, 0.1136, 0.9858], ["O", 0.2812, 0.9399, 0.9679], ["Er", 0.3629, 0.7481, 0.6465], ["Al", 0.2161, 0.5242, 0.6331], ["Al", 0.9772, 0.1518, 0.6472], ["O", 0.7448, 0.3017, 0.9065], ["O", 0.3882, 0.5657, 0.6164], ["O", 0.189, 0.3314, 0.7282], ["O", 0.2461, 0.886, 0.6142], ["O", 0.0799, 0.6927, 0.5471], ["O", 0.4867, 0.0459, 0.5054], ["Al", 0.9154, 0.2061, 0.82], ["O", 0.8806, 0.3482, 0.4783], ["O", 0.6492, 0.635, 0.48], ["Al", 0.8008, 0.9997, 0.5041], ["Al", 0.0856, 0.3364, 0.7704], ["O", 0.6396, 0.9753, 0.8454], ["Er", 0.2365, 0.2892, 0.5553], ["O", 0.6043, 0.1706, 0.5737], ["Al", 0.4595, 0.1348, 0.5501], ["O", 0.7416, 0.698, 0.5701], ["Al", 0.0954, 0.3827, 0.8686], ["O", 0.1375, 0.0239, 0.8966], ["O", 0.4135, 0.6237, 0.8999], ["O", 0.5008, 0.7454, 0.5753], ["Al", 0.2827, 0.9939, 0.9165], ["Al", 0.5963, 0.3449, 0.8981], ["O", 0.1312, 0.6211, 0.9869], ["Al", 0.1683, 0.5632, 0.5363], ["O", 0.2178, 0.0436, 0.7422], ["O", 0.011, 0.7941, 0.9439], ["O", 0.5984, 0.4534, 0.8535], ["O", 0.7944, 0.3023, 0.8123], ["O", 0.5282, 0.9206, 0.7649], ["O", 0.2405, 0.7358, 0.8496], ["O", 0.2933, 0.3749, 0.6524], ["O", 0.7902, 0.9091, 0.9635], ["O", 0.0365, 0.8765, 0.7994], ["O", 0.698, 0.0693, 0.6528], ["Al", 0.7154, 0.5398, 0.577], ["Al", 0.569, 0.2917, 0.7248], ["O", 0.2177, 0.4996, 0.8714], ["O", 0.8436, 0.6002, 0.6886], ["Al", 0.6442, 0.9229, 0.6482], ["O", 0.4245, 0.2242, 0.7166], ["O", 0.3187, 0.5945, 0.5301], ["O", 0.5279, 0.7532, 0.8471], ["O", 0.5672, 0.6669, 0.6947], ["O", 0.3684, 0.1218, 0.9115], ["O", 0.187, 0.281, 0.9006], ["O", 0.1136, 0.1144, 0.4611], ["O", 0.5263, 0.3622, 0.6288], ["O", 0.8924, 0.7306, 0.5059], ["O", 0.9117, 0.6526, 0.7667], ["Al", 0.8626, 0.8183, 0.9273], ["Al", 0.4276, 0.46, 0.6592], ["Al", 0.7322, 0.0923, 0.5951], ["O", 0.9965, 0.2359, 0.8658], ["Er", 0.0426, 0.016, 0.7463], ["Er", 0.0796, 0.8493, 0.8644], ["O", 0.7838, 0.5674, 0.8347], ["O", 0.653, 0.9392, 0.592], ["O", 0.3599, 0.8691, 0.4666], ["O", 0.8612, 0.1954, 0.6118], ["Al", 0.0334, 0.8127, 0.5052], ["O", 0.9736, 0.4096, 0.7349], ["Al", 0.2828, 0.2528, 0.6886], ["O", 0.7472, 0.1341, 0.4832], ["O", 0.8382, 0.4305, 0.9739], ["O", 0.8508, 0.0388, 0.5554], ["Er", 0.5416, 0.039, 0.9031]]}, "definitions": "The barrier for holes is the channel's valence edge less the insulator's, and that for electrons is the insulator's conduction edge less the channel's. By our own rule, the glass's valence edge passes over one filled level for every 20 anions, which in oxides usually puts it 0.2 to 0.7 eV under the highest, and with nitrogen can put it further. Its conduction edge passes over up to as many empty levels that are spread over fewer than ten atoms.", "run_times": ["r²SCAN and HSE06 on the channel's crystal in our DFT code (8 atoms): 227 s on 16 vCPUs (AMD EPYC).", "melt, quench and vibrations of the glass with PET-MAD, 6 runs (115 atoms): 2,138 to 3,420 s each on 4 vCPUs (AMD EPYC).", "r²SCAN relaxation of the glass in our DFT code, 6 runs (115 atoms): 118 to 234 s each on 16 vCPUs (AMD EPYC, Intel Xeon).", "levels of the glass in our DFT code, once with HSE06 and twice with dielectric-dependent PBE0, 6 runs (115 atoms): 159 to 412 s each on 16 vCPUs (AMD EPYC, Intel Xeon).", "melt and quench of the insulator on the channel with PET-MAD, 10 runs (244 atoms): 983 to 1,603 s each on 16 vCPUs (AMD EPYC, Intel Xeon).", "r²SCAN relaxation of the stack in our DFT code, 10 runs (244 atoms): 220 to 540 s each on 16 vCPUs (AMD EPYC, Intel Xeon)."]}